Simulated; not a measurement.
{"formula": "La3InTe6", "space_group": "Cmc2_1", "property": "effective masses", "method": {"name": "r²SCAN+rVV10 without spin–orbit coupling or phonons, as the bare bands' conductivity masses, averaged over each edge's carriers at 300 K", "program": "The DFT code and BoltzTraP2 26.3.1", "known_error": "In our tests against HSE06 with spin–orbit coupling, r²SCAN's mean masses were 8% off for the electrons of 12 semiconductors and 13% off for the holes of nine, which were mostly too light."}, "notes": ["A carrier's mass is the harmonic mean over directions.", "The distance to the next band is the least at one k-point, among the states within 0.1 eV of the edge.", "Spin–orbit coupling on its heavy atoms can change the masses markedly.", "Coordinates of k are in the reciprocal axes of the conventional cell.", "The remaining notes are on the crystal's structure and ground state.", "Without spin–orbit coupling, a narrow gap in r²SCAN+rVV10 of a compound of Sb, Te, Hg or Tl can be too wide as well as too narrow.", "With spin–orbit coupling a gap in r²SCAN+rVV10 is usually too narrow, so it needn't be nearer the real one than the gap without."], "caution": "The crystal's structure or ground state is in some doubt; see the notes after the results.", "values": {"electron_mass_mₑ": 0.68, "electron_masses_by_direction_mₑ": {"along c": 0.4, "along b": 0.91, "along a": 1.2}, "electron_density_of_states_mass_mₑ": 1.2, "effective_density_of_conduction_states_at_300_K_per_cm3": 3.2e+19, "conduction_bottom_at": "near k = (0, 0, 0.35)", "distance_to_the_next_conduction_band_eV": 0.08, "hole_mass_mₑ": 0.55, "hole_masses_by_direction_mₑ": {"along a": 0.23, "along c": 1.1, "along b": 7.6}, "hole_density_of_states_mass_mₑ": 1.0, "effective_density_of_valence_states_at_300_K_per_cm3": 2.5e+19, "valence_top_at": "Γ", "distance_to_the_next_valence_band_eV": 0.13}, "structure": {"cell": {"a": 12.537, "b": 15.445, "c": 7.562}, "sites": [["La", "4a", 0, 0.0958, 0], ["La", "8b", 0.1821, 0.4036, 0.1065], ["In", "4a", 0, 0.2958, 0.6412], ["Te", "4a", 0, 0.2768, 0.2763], ["Te", "4a", 0, 0.4641, 0.7958], ["Te", "8b", 0.1628, 0.0369, 0.3014], ["Te", "8b", 0.1744, 0.2316, 0.8321]], "relaxed_in": "r²SCAN+rVV10", "starting_structure": "a calculated one from the Alexandria database"}, "ground_state": {"method": "r²SCAN+rVV10", "program": "dft", "energy_above_hull_meV_per_atom": 40, "magnetic_order": "none"}, "notes_on_the_results": {"notes": ["The remaining notes are on the crystal's structure and ground state.", "The ground state's band edges weren't searched for again with spin–orbit coupling, so its gap with that may be too wide."]}, "run_times": {"this_property": ["r²SCAN+rVV10 single point with band energies (20 atoms, 3×3×3 k-mesh, bands at 24 k-points): 97 s on 4 vCPUs (AMD EPYC).", "r²SCAN+rVV10 single point with band energies, 4 runs (20 atoms, 3×3×3 k-mesh): from 2.3 min (bands at 145 k-points) to 3.0 min (bands at 320 k-points) on 16 vCPUs, summing to 11 min.", "r²SCAN+rVV10 single point with band energies (20 atoms, 3×3×3 k-mesh, bands at 256 k-points): 9 s on one H100 GPU.", "BoltzTraP2, band interpolation and Boltzmann transport (20 atoms, 6 bands, 643 irreducible k-points): 12 s on 4 vCPUs (AMD EPYC).", "Together these used 3.0 vCPU-hours and 9 s of an H100."]}}